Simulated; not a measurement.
{"material": "amorphous SiO₂/largely crystalline HfO₂ with an oxide layer of 75% La and 25% Sm", "family": "dipole layers between amorphous silica and largely crystalline hafnia", "design": {"dopant": "La", "codopant": "Sm", "share": 25}, "added_cations_1e14_per_cm2": {"La": 5.44, "Sm": 1.81}, "method": "Learned potentials made this structure. NEP89 quenched the two films, and PET-MAD relaxed them, and then, with every mass set to 25 u, melted the middle of the stack at 5000 K, held it at 3200 K for 4.5 ps, cooled it to 1400 K in 9 ps and then to 100 K, and relaxed it. r²SCAN in our DFT code at 500 eV (PAW, Γ point, dipole correction) then relaxed it for up to 12 steps, towards 0.12 eV/Å. Atoms tagged 0 stayed where the potentials put them, and those tagged 2 moved as one body. The undoped stacks' and crystalline oxides' values were calculated beforehand in our DFT code, with the same PAW files. A threshold shift is the vacuum step of a blank, which is the same stack with a layer of HfO₂, less this stack's. The learned potential is poor for open 4f shells, so it melted Y in place of Sm, and only the DFT relaxation tells the two apart. There Sm is trivalent, with its 4f electrons held in the core, so their levels are left out of the gap.", "check_against_measurements": "This method missed its check: for six elements, differences between mean shifts were 0.32 V off, where 0.25 was allowed and predicting no change gives 0.44. That supports a large change's direction, and not its size. The other quantities are unchecked. No measured shift was compared for Sm.", "limits": "There is no silicon channel, gate metal or fixed charge, and the layer was put at the interface by hand. The potentials have no explicit long-range electrostatics. PET-MAD's energies favour large dipoles more than r²SCAN's do, so it probably exaggerates differences between layers. The slab's free faces can set its gap. The melt's height is fixed by an assumed volume for each oxide, which the added thickness mostly repeats.", "note": "This is one small glass. Its step scatters from glass to glass by 0.6 to 1.2 V, depending on the layer, so only the mean of many is a prediction. A state's shares are as our DFT code divides it among the atoms, and another division would give other shares.", "caution": "Some of these results are doubtful; see the notes after them.", "zero_of_the_shifts": "The blank only adds HfO₂ to HfO₂, which should shift nothing, yet its vacuum step lies 0.26 ± 0.05 V from that of the stack with no layer, for an unknown cause. So the zero of these shifts is unsure by about that much, and those from the blank were mostly more negative than the measured ones.", "threshold_shift_of_all_cells_V": {"mean": -0.629, "standard_error": 0.072, "cells": 127, "mean_from_the_stack_with_no_layer": -0.373}, "r2SCAN": {"vacuum_step_hafnia_less_silica_eV": 0.191, "slab_gap_eV": 3.751, "highest_filled_state_shares": {"Si": 0.0, "O": 0.95, "Hf": 0.05, "La": 0.0, "Sm": 0.0}, "lowest_empty_state_shares": {"Si": 0.06, "O": 0.5, "Hf": 0.06, "La": 0.12, "Sm": 0.25}, "threshold_shift_V": -1.885, "largest_force_left_eV_per_angstrom": 0.115, "dopants": {"La": {"effective_coordination_number": 4.55, "oxygen_bond_angstrom": 2.383, "share_of_its_oxygens_on_Si": 0.43, "share_of_its_oxygens_on_Hf": 0.48}, "Sm": {"effective_coordination_number": 4.38, "oxygen_bond_angstrom": 2.262, "share_of_its_oxygens_on_Si": 0.5, "share_of_its_oxygens_on_Hf": 0.38}}, "Si_O_Si_bridges": 43, "oxygens_on_one_Si": 10, "O_O_bonds": 0}, "structure_from_the_learned_potentials": {"cell_angstrom": [10.5, 10.5, 30.0], "elements": "Si O O O O O Si O O O O O Si Si O Si O O O Si O O O Si O Si Si Si O O Si Si O Si Si Si O O O Si Si O Si O O Si O O O O O Si O Si O O O O Si O Si O Si O O O O O O O O O O O O O O O Hf Hf O O O O O Hf Hf Hf Hf O O O O O O O Hf O Hf Hf O Hf O Hf Hf O O O O O Hf O O O O O O Hf O O O Hf O O Hf Hf O Hf O O Hf O Hf Hf O Hf O O O O O O Hf Hf O La O O La O O O O La La O La O Sm O O La O Sm", "tags": "11011111001111111000010010000111011000100000100000101010101000101110011111122212122121211121221121222221222111211212211212111112221221221112221111111111111111111111", "positions_angstrom": [[0.15, 1.084, 11.726], [8.968, 6.861, 11.987], [5.498, 1.942, 8.039], [5.916, 7.59, 11.798], [9.671, 1.793, 12.82], [3.665, 7.746, 10.214], [2.486, 6.776, 9.668], [2.967, 7.214, 14.66], [8.62, 5.064, 6.94], [3.021, 6.167, 8.246], [6.517, 7.098, 18.751], [9.235, 4.265, 11.946], [4.945, 8.458, 10.837], [9.192, 3.303, 13.351], [5.952, 6.409, 14.135], [9.354, 7.155, 13.607], [4.335, 5.545, 12.174], [2.45, 4.68, 6.036], [6.457, 4.384, 8.268], [3.416, 8.642, 6.5], [3.221, 0.674, 7.679], [8.242, 5.727, 9.614], [1.993, 8.897, 7.296], [6.089, 3.212, 7.217], [0.43, 7.037, 14.075], [8.752, 9.887, 7.562], [2.376, 6.126, 6.731], [6.188, 8.374, 8.051], [5.011, 3.895, 6.214], [3.749, 1.489, 10.139], [2.868, 4.929, 12.025], [4.968, 10.479, 13.199], [9.232, 0.253, 6.262], [8.36, 5.456, 11.262], [1.759, 6.178, 14.547], [0.744, 7.982, 7.823], [3.233, 3.182, 8.032], [9.786, 8.64, 7.734], [1.11, 7.589, 9.358], [7.53, 5.58, 8.055], [8.826, 3.444, 6.841], [0.48, 1.343, 7.879], [0.002, 1.269, 6.32], [3.533, 9.895, 5.47], [2.946, 3.391, 11.635], [3.462, 3.5, 6.433], [7.404, 2.807, 6.369], [4.726, 8.61, 7.434], [8.807, 0.345, 8.881], [3.287, 2.171, 5.526], [8.917, 8.703, 13.793], [3.953, 1.818, 8.581], [1.76, 1.111, 12.056], [2.821, 0.724, 6.073], [10.401, 0.662, 15.756], [9.991, 2.781, 5.913], [7.715, 3.254, 14.004], [9.069, 2.975, 8.383], [5.756, 6.158, 12.587], [6.768, 6.92, 7.633], [9.789, 1.638, 8.94], [0.836, 6.633, 6.893], [3.186, 1.813, 11.653], [7.237, 9.408, 7.388], [4.577, 9.717, 11.742], [10.429, 1.941, 10.356], [2.133, 5.7, 10.801], [3.229, 7.18, 5.819], [1.272, 0.677, 5.559], [6.865, 5.236, 11.847], [8.617, 6.225, 14.665], [6.059, 8.768, 9.639], [1.246, 3.814, 18.658], [8.933, 5.342, 20.821], [8.964, 1.886, 20.85], [10.064, 5.377, 24.481], [2.007, 5.383, 24.52], [7.575, 3.635, 22.712], [2.477, 1.814, 19.06], [0.859, 0.127, 24.101], [9.041, 7.115, 18.939], [10.101, 3.627, 22.523], [2.008, 8.876, 24.52], [4.942, 5.099, 16.195], [4.808, 5.389, 24.462], [10.364, 0.14, 20.37], [3.439, 8.882, 22.986], [10.343, 3.624, 20.424], [2.378, 5.454, 19.36], [3.706, 8.83, 20.769], [4.81, 1.888, 24.464], [8.957, 8.867, 20.831], [10.101, 7.129, 22.524], [4.85, 7.134, 22.503], [0.999, 1.918, 20.482], [6.512, 0.091, 18.732], [8.692, 5.385, 23.008], [3.685, 5.378, 20.875], [8.691, 1.885, 23.008], [0.859, 7.13, 24.102], [7.577, 7.137, 22.712], [6.1, 0.137, 24.095], [4.808, 8.886, 24.46], [2.472, 8.898, 19.056], [0.86, 3.628, 24.102], [2.321, 0.129, 22.702], [4.849, 3.632, 22.507], [0.97, 5.395, 20.759], [1.261, 0.134, 18.718], [3.75, 7.021, 18.798], [6.101, 3.636, 24.095], [3.73, 3.779, 18.762], [3.751, 0.16, 18.902], [7.248, 5.386, 24.525], [8.258, 5.291, 17.104], [2.323, 3.632, 22.705], [10.064, 8.885, 24.48], [7.72, 8.905, 19.057], [6.218, 1.856, 20.565], [2.01, 1.878, 24.52], [2.456, 1.993, 16.88], [6.101, 7.136, 24.092], [6.192, 5.372, 20.61], [8.165, 8.737, 16.976], [5.138, 7.129, 20.337], [7.681, 5.33, 19.122], [9.023, 0.128, 18.918], [3.44, 1.881, 22.988], [7.251, 1.888, 24.53], [7.573, 0.138, 22.714], [5.127, 3.614, 20.347], [7.248, 8.888, 24.526], [3.439, 5.384, 22.988], [5.152, 0.11, 20.35], [2.32, 7.132, 22.701], [8.691, 8.887, 23.006], [2.75, 8.828, 17.012], [0.991, 8.892, 20.552], [6.535, 3.622, 18.819], [4.848, 0.135, 22.507], [10.068, 1.878, 24.476], [10.099, 0.125, 22.521], [10.352, 7.179, 20.453], [7.704, 1.845, 19.049], [4.282, 9.905, 14.54], [8.059, 9.4, 11.788], [6.596, 10.476, 13.282], [8.066, 1.916, 16.975], [9.745, 6.983, 16.755], [9.096, 3.531, 18.886], [4.258, 1.435, 12.811], [10.212, 3.68, 14.539], [3.685, 1.964, 20.77], [8.207, 0.076, 15.586], [2.101, 10.498, 15.718], [1.182, 7.07, 18.78], [10.174, 2.888, 16.679], [2.066, 5.049, 13.409], [3.228, 4.001, 16.59], [6.24, 8.864, 20.562], [1.561, 5.418, 15.995], [4.577, 7.542, 16.105], [10.111, 10.102, 11.504], [7.026, 4.822, 15.348]]}, "structure_after_r2SCAN": {"cell_angstrom": [10.5, 10.5, 30.0], "elements": "Si O O O O O Si O O O O O Si Si O Si O O O Si O O O Si O Si Si Si O O Si Si O Si Si Si O O O Si Si O Si O O Si O O O O O Si O Si O O O O Si O Si O Si O O O O O O O O O O O O O O O Hf Hf O O O O O Hf Hf Hf Hf O O O O O O O Hf O Hf Hf O Hf O Hf Hf O O O O O Hf O O O O O O Hf O O O Hf O O Hf Hf O Hf O O Hf O Hf Hf O Hf O O O O O O Hf Hf O La O O La O O O O La La O La O Sm O O La O Sm", "tags": "11011111001111111000010010000111011000100000100000101010101000101110011111122212122121211121221121222221222111211212211212111112221221221112221111111111111111111111", "positions_angstrom": [[0.241, 0.946, 11.601], [9.109, 6.795, 11.699], [5.498, 1.942, 8.039], [5.903, 7.594, 11.734], [9.658, 1.61, 12.598], [3.655, 7.763, 10.169], [2.48, 6.779, 9.668], [3.057, 7.379, 14.153], [8.62, 5.064, 6.94], [3.021, 6.167, 8.246], [6.209, 7.052, 18.161], [9.279, 4.13, 11.668], [4.927, 8.47, 10.805], [9.268, 3.171, 13.068], [6.008, 6.378, 14.013], [9.39, 7.054, 13.316], [4.438, 5.424, 12.017], [2.45, 4.68, 6.036], [6.457, 4.384, 8.268], [3.416, 8.642, 6.5], [3.221, 0.674, 7.679], [8.293, 5.719, 9.508], [1.993, 8.897, 7.296], [6.089, 3.212, 7.217], [0.48, 7.096, 13.752], [8.752, 9.887, 7.562], [2.376, 6.126, 6.731], [6.188, 8.374, 8.051], [5.011, 3.895, 6.214], [3.78, 1.47, 10.125], [2.937, 4.892, 11.964], [5.036, 10.485, 13.074], [9.232, 0.253, 6.262], [8.429, 5.393, 11.12], [1.846, 6.377, 14.293], [0.744, 7.982, 7.823], [3.233, 3.182, 8.032], [9.786, 8.64, 7.734], [1.099, 7.576, 9.351], [7.53, 5.58, 8.055], [8.826, 3.444, 6.841], [0.48, 1.343, 7.879], [0.002, 1.269, 6.32], [3.533, 9.895, 5.47], [2.898, 3.345, 11.602], [3.462, 3.5, 6.433], [7.404, 2.807, 6.369], [4.726, 8.61, 7.434], [8.807, 0.345, 8.881], [3.287, 2.171, 5.526], [8.836, 8.56, 13.551], [3.953, 1.818, 8.581], [1.826, 1.012, 12.039], [2.821, 0.724, 6.073], [10.187, 0.494, 15.358], [9.991, 2.781, 5.913], [7.797, 3.066, 13.681], [9.069, 2.975, 8.383], [5.809, 6.139, 12.474], [6.768, 6.92, 7.633], [9.789, 1.638, 8.94], [0.836, 6.633, 6.893], [3.212, 1.783, 11.627], [7.237, 9.408, 7.388], [4.518, 9.743, 11.662], [10.565, 1.899, 10.289], [2.155, 5.691, 10.795], [3.229, 7.18, 5.819], [1.272, 0.677, 5.559], [6.944, 5.25, 11.732], [8.714, 5.977, 14.253], [6.063, 8.786, 9.621], [0.959, 3.724, 18.111], [8.695, 5.291, 20.286], [8.694, 1.796, 20.297], [9.8, 5.33, 23.913], [1.742, 5.336, 23.952], [7.31, 3.588, 22.144], [2.223, 1.773, 18.522], [0.594, 0.08, 23.533], [8.746, 7.11, 18.483], [9.837, 3.58, 21.955], [1.744, 8.83, 23.952], [4.782, 5.002, 15.818], [4.544, 5.342, 23.894], [10.077, 0.103, 19.81], [3.175, 8.835, 22.418], [10.115, 3.577, 19.885], [2.12, 5.399, 18.712], [3.447, 8.79, 20.216], [4.546, 1.841, 23.896], [8.696, 8.876, 20.277], [9.836, 7.082, 21.956], [4.585, 7.087, 21.935], [0.74, 1.869, 19.944], [6.244, 0.055, 18.18], [8.428, 5.338, 22.44], [3.408, 5.323, 20.263], [8.427, 1.838, 22.44], [0.595, 7.083, 23.534], [7.313, 7.09, 22.144], [5.835, 0.09, 23.527], [4.544, 8.839, 23.892], [2.186, 8.879, 18.542], [0.596, 3.582, 23.534], [2.056, 0.082, 22.134], [4.584, 3.585, 21.939], [0.733, 5.348, 20.148], [0.99, 0.086, 18.206], [3.497, 6.991, 18.241], [5.837, 3.589, 23.527], [3.447, 3.697, 18.16], [3.491, 0.106, 18.338], [6.984, 5.34, 23.957], [8.221, 5.272, 16.719], [2.059, 3.585, 22.137], [9.8, 8.838, 23.912], [7.451, 8.87, 18.541], [5.939, 1.839, 19.991], [1.746, 1.831, 23.952], [2.158, 1.872, 16.36], [5.837, 7.09, 23.524], [5.93, 5.344, 20.078], [7.845, 8.618, 16.488], [4.861, 7.084, 19.792], [7.448, 5.304, 18.642], [8.759, 0.104, 18.298], [3.176, 1.834, 22.42], [6.987, 1.841, 23.962], [7.309, 0.091, 22.146], [4.839, 3.594, 19.759], [6.984, 8.841, 23.958], [3.175, 5.337, 22.42], [4.882, 0.076, 19.789], [2.056, 7.085, 22.133], [8.427, 8.84, 22.438], [2.43, 8.731, 16.516], [0.726, 8.855, 20.037], [6.274, 3.626, 18.251], [4.583, 0.088, 21.939], [9.804, 1.832, 23.908], [9.835, 0.078, 21.953], [10.122, 7.141, 19.926], [7.425, 1.825, 18.53], [4.482, 9.904, 14.446], [8.143, 9.381, 11.567], [6.656, 10.511, 12.974], [7.757, 1.994, 16.441], [9.619, 7.014, 16.354], [8.825, 3.45, 18.401], [4.304, 1.462, 12.778], [10.373, 3.551, 14.175], [3.434, 1.916, 20.204], [7.96, 0.022, 15.246], [1.95, 10.374, 15.188], [0.9, 7.055, 18.241], [10.022, 2.679, 16.291], [2.224, 5.02, 13.408], [2.977, 3.899, 15.822], [5.97, 8.814, 20.007], [1.628, 5.734, 15.785], [4.555, 7.427, 15.911], [10.27, 9.962, 11.299], [6.946, 4.543, 15.12]]}, "notes_on_the_results": {"known_limit": "Where our DFT code holds a lanthanide's 4f shell in the core, it uses pslibrary's PAW files with an added f projector. That projector was set by agreement with VASP, so a repeat in VASP isn't wholly independent. "}, "run_times": ["melt and quench of 2 cells with the learned potential PET-MAD, 64 runs (164 atoms): 2,258 to 6,462 s each on 4 vCPUs (AMD EPYC, Intel Xeon).", "r²SCAN relaxation in our DFT code, 128 runs (164 atoms): 135 to 974 s each on 16 vCPUs (AMD EPYC, Intel Xeon).", "HSE06 single point in our DFT code, 4 runs (164 atoms): 419 to 680 s each on 16 vCPUs (AMD EPYC, Intel Xeon)."]}